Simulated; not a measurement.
{"formula": "Ba6P2NF3", "space_group": "C2/m", "property": "effective masses", "method": {"name": "r²SCAN+rVV10 without spin–orbit coupling or phonons, as the bare bands' conductivity masses, averaged over each edge's carriers at 300 K", "program": "The DFT code and BoltzTraP2 26.3.1", "known_error": "We have no test on bands as narrow as its holes', whose masses depend strongly on the functional, and whose real carriers often hop as small polarons, while in our tests the electrons' masses of 12 semiconductors were 8% off HSE06's."}, "notes": ["A carrier's mass is the harmonic mean over directions.", "The distance to the next band is the least at one k-point, among the states within 0.1 eV of the edge.", "Coordinates of k are in the reciprocal axes of the conventional cell.", "The remaining notes are on the crystal's structure and ground state.", "The gap in r²SCAN+rVV10 is typically 20 to 30% too narrow, by our tests."], "values": {"electron_mass_mₑ": 0.64, "electron_masses_by_direction_mₑ": {"at 6° from [101]": 0.52, "along b": 0.6, "at 2° from [10−1]": 0.91}, "electron_density_of_states_mass_mₑ": 0.85, "effective_density_of_conduction_states_at_300_K_per_cm3": 2e+19, "conduction_bottom_at": "zone-boundary point k = (0, 1, 0)", "distance_to_the_next_conduction_band_eV": 0.53, "hole_mass_mₑ": 3.7, "hole_masses_by_direction_mₑ": {"along b": 2.5, "at 17° from a": 2.7, "at 17° from the normal to the ab plane": 29}, "hole_density_of_states_mass_mₑ": 6.4, "effective_density_of_valence_states_at_300_K_per_cm3": 4.1e+20, "valence_top_at": "zone-boundary point k = (0, 1, 0)", "distance_to_the_next_valence_band_eV": 0.21}, "structure": {"cell": {"a": 7.515, "b": 13.47, "c": 6.945, "beta": 108.73}, "sites": [["Ba", "4i", 0.2416, 0, 0.7617], ["Ba", "8j", 0.2191, 0.1458, 0.2475], ["P", "4g", 0, 0.3269, 0], ["N", "2a", 0, 0, 0], ["F", "2d", 0, 0.5, 0.5], ["F", "4h", 0, 0.1253, 0.5]], "relaxed_in": "r²SCAN+rVV10", "starting_structure": "a calculated one from the Alexandria database"}, "ground_state": {"method": "r²SCAN+rVV10", "program": "dft", "energy_above_hull_meV_per_atom": 88, "magnetic_order": "none"}, "run_times": {"this_property": ["r²SCAN+rVV10 single point with band energies, 5 runs (12 atoms, 30 k-points): from 8 s (bands at 55 k-points) to 23 s (bands at 320 k-points) on 16 vCPUs (AMD EPYC), summing to 83 s.", "BoltzTraP2, band interpolation and Boltzmann transport (12 atoms, 7 bands, 571 irreducible k-points): 9 s on 4 vCPUs (AMD EPYC).", "Together these used 23 vCPU-minutes."]}}